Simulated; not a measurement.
{"formula": "C10H10ClN3O2S", "space_group": "Cc", "property": "spin–orbit splittings at the band edges", "method": {"name": "r²SCAN with spin–orbit coupling", "program": "dft", "known_error": "In our tests on 11 semiconductors with no atom heavier than tellurium, r²SCAN's split-off energies were typically 5% under the measured ones (in Carrier and Wei, arXiv:cond-mat/0403409), while its gaps are usually too narrow, and its spin splittings have had only one test against measurement (Sakano et al., arXiv:1205.3005)."}, "notes": ["The bands, and so the gap, were made self-consistent with spin–orbit coupling, with no atom moved.", "Coordinates of k are in the reciprocal axes of the conventional cell.", "The remaining notes are on the crystal's structure and ground state.", "In a crystal of molecules, the gap in r²SCAN+rVV10 was typically 35 to 45% narrower than by G₀W₀ in our tests."], "caution": "The crystal's structure or ground state is in some doubt; see the notes after the results.", "values": {"r²SCAN_gap_without_the_coupling_eV": 4.02, "r²SCAN_gap_with_the_coupling_eV": 4.02, "valence_top_at": "Γ", "conduction_bottom_at": "zone-boundary point k = (0, 1, 0)", "valence_spin_splitting_meV": 0, "valence_spin_splitting_coefficient_α_eV_Å": "under 0.05", "conduction_spin_splitting_meV": 0, "conduction_spin_splitting_coefficient_α_eV_Å": "under 0.05"}, "structure": {"cell": {"a": 13.02, "b": 13.306, "c": 8.604, "beta": 131.2}, "sites": [["C", "4a", 0, 0.0646, 0], ["C", "4a", 0.0307, 0.2844, 0.377], ["C", "4a", 0.012, 0.14, 0.9008], ["C", "4a", 0.1012, 0.4308, 0.3516], ["C", "4a", 0.2972, 0.3579, 0.3961], ["C", "4a", 0.3106, 0.2802, 0.3025], ["C", "4a", 0.393, 0.435, 0.4991], ["C", "4a", 0.4637, 0.2971, 0.8999], ["C", "4a", 0.4183, 0.2815, 0.305], ["C", "4a", 0.5, 0.1118, 0.8424], ["H", "4a", -0.0726, 0.2796, 0.7316], ["H", "4a", 0.075, 0.0049, 0.0793], ["H", "4a", 0.0956, 0.1375, 0.9015], ["H", "4a", 0.2117, 0.1244, 0.4644], ["H", "4a", 0.2641, 0.0069, 0.4578], ["H", "4a", 0.2369, 0.2198, 0.2279], ["H", "4a", 0.3861, 0.4928, 0.5803], ["H", "4a", 0.353, 0.2899, 0.7873], ["H", "4a", 0.4952, 0.2938, 1.0531], ["H", "4a", 0.4938, 0.3696, 0.883], ["O", "4a", 0.3053, 0.1134, 0.8488], ["O", "4a", 0.3896, 0.0513, 0.3374], ["N", "4a", 0.1411, 0.2656, 0.4024], ["N", "4a", 0.1844, 0.3554, 0.3875], ["N", "4a", 0.2399, 0.0528, 0.5242], ["S", "4a", 0.3563, 0.0521, 0.7738], ["Cl", "4a", 0.1235, 0.4477, 0.8223]], "relaxed_in": "r²SCAN+rVV10", "starting_structure": "a measured one from the Crystallography Open Database"}, "ground_state": {"method": "r²SCAN+rVV10", "program": "dft", "energy_above_hull_meV_per_atom": 308, "magnetic_order": "none"}, "notes_on_the_results": {"notes": ["Without the coupling, neither edge is a threefold level that lies clear of the other bands, so no split-off energy is given.", "Spins at the valence edge: the band's two branches lie within 1 meV of each other. Near Γ they have no splitting that is linear in k, or one with a coefficient under 0.05 eV Å.", "Spins at the conduction edge: the band's two branches lie within 1 meV of each other. Near the zone-boundary point k = (0, 1, 0) they have no splitting that is linear in k, or one with a coefficient under 0.05 eV Å.", "The remaining notes are on the crystal's structure and ground state.", "The crystal's relaxation moved far from the starting structure.", "Its volume ends 12% smaller and its cell's a ends 7% longer than in the measured structure from which it began. The calculation leaves out thermal and zero-point expansion."]}, "run_times": {"this_property": ["r²SCAN single point, 2 runs (54 atoms): 7 s (3×3×3 k-mesh) and 40 s (72 k-points) on 16 vCPUs.", "r²SCAN single point with band energies, 2 runs (54 atoms, 3×3×3 k-mesh): 29 s (bands at 65 k-points) and 42 s (bands at 27 k-points) on 16 vCPUs (Intel Xeon).", "r²SCAN+SOC single point with band energies (54 atoms, 3×3×3 k-mesh, with a search for the band edges over many further k-points): 4.5 min on 16 vCPUs (Intel Xeon).", "Together these used 1.7 vCPU-hours."]}}